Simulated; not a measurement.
{"formula": "CaCuO2", "space_group": "P2_1/m", "property": "magnetic ground state among collinear orders", "method": {"name": "r²SCAN", "program": "dft", "known_error": "On insulators without a U in our tests, it told rightly whether a magnet has a net moment or is an antiferromagnet in 124 of 135, missed measured ordered moments by 0.4 μB on average, and gave an order to 9 of 22 that really have none. Its competing phases and elements may have used any of our builds. Put on one zero, their energies agreed within 0.13 meV per atom in nine of ten, but about one magnetic run in fifty ended in another state."}, "notes": ["The moments are spins alone, and a site's is that within a sphere whose radius is about 0.4 of its atom's shortest bond.", "A label such as O1 counts that element's sites, in the structure's order."], "caution": "Some of these results are doubtful; see the notes after them.", "structure": {"cell": {"a": 3.478, "b": 4.422, "c": 6.667, "beta": 104.43}, "sites": [["Ca", "2e", 0.2438, 0.25, 0.3585], ["Cu", "2e", 0.2817, 0.25, 0.8676], ["O", "2e", 0.6559, 0.25, 0.1203], ["O", "2e", 0.8694, 0.25, 0.6241]], "relaxed_in": "r²SCAN", "starting_structure": "a calculated one from the Open Quantum Materials Database"}, "values": {"magnetic_order": "antiferromagnetic", "kind_of_order_is_decided_in_this_method": true, "net_moment_μB_per_formula_unit": 0.0, "site_moments_μB": {"Cu": [0.52, -0.52], "O1": [0.07, -0.07], "O2": [0.04, -0.04]}, "list_of_orders": [{"order": "the ground state's order (spins opposed in half of the Cu–Cu pairs at 3.03 Å, none at 3.45 Å, all at 4.48 Å, half at 5.30 Å and all at 6.60 Å)", "energy_meV_per_magnetic_atom": -93}, {"order": "spins opposed in half of the Cu–Cu pairs at 3.03 Å, none at 3.45 Å, all at 4.48 Å, half at 5.30 Å and none at 6.60 Å", "energy_meV_per_magnetic_atom": -92}, {"order": "spins opposed in half of the Cu–Cu pairs at 3.03 Å, all at 3.45 Å, all at 4.48 Å, half at 5.30 Å and all at 6.60 Å", "energy_meV_per_magnetic_atom": -92}, {"order": "spins opposed in half of the Cu–Cu pairs at 3.03 Å, all at 3.45 Å, all at 4.48 Å, half at 5.30 Å and none at 6.60 Å", "energy_meV_per_magnetic_atom": -92}, {"order": "parallel spins", "energy_meV_per_magnetic_atom": 0}]}, "ground_state": {"method": "r²SCAN", "program": "dft", "energy_above_hull_meV_per_atom": 99}, "notes_on_the_results": {"notes": ["By their coarse meshes of k-points, the list's energies can be several meV off.", "Another structure of this formula, one from the Materials Project in space group P4/mmm, lies 91 meV per atom below the crystal.", "Spins are opposed in half of the Cu–Cu pairs at 3.00 Å and in none at 3.48 Å. The pairs that O bridges at over 140° are Cu–O–Cu at 4.42 Å (169°), all opposed.", "This is the lowest state found from 13 collinear starts. The list's distances and energies, per Cu, are from rougher runs with fewer k-points, on the structure relaxed from parallel spins. With the two compared states relaxed and with the full k-points, this state lies 104 meV per Cu below parallel spins. The list leaves out further states, from −0.7 up. In the list, the state at 0 is a metal.", "In its magnetic order, a distortion strains the crystal by up to 0.2% and shifts atoms by up to 0.03 Å, which is averaged out in the structure that is given. Before that averaging, Cu has 4 O (2 at 1.85 to 1.88 and 2 at 2.17 to 2.27 Å).", "Without a U, the gap in r²SCAN of a compound with moments on an open d shell can be several times too narrow."]}}